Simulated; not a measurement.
{"formula": "NiAg3Al6", "space_group": "Pnnm", "property": "optical response and colour of a metal", "method": {"name": "r²SCAN", "program": "dft", "known_error": "In our tests on 21 metals, its reflectance near 633 nm missed the measured one by 4 percentage points in the median, but by 19 to 28 in copper, TiN and AuAl₂, and in an earlier test by 38 in VN."}, "notes": ["The spectrum is that of independent particles, without local fields or spin–orbit coupling. The free electrons' damping isn't calculated, but taken as 0.1 eV. The transitions between bands are smeared by 0.1 eV, and their lifetimes, which would smooth peaks and dips, are left out.", "A reflectance is a flat surface's at normal incidence, and the colour is that of its mirror reflection in daylight. They and ε are means over polarisations. The film is free-standing and has that mean ε, and the sunlight is AM1.5G. The sphere is far smaller than the wavelength, and a value for a range is a mean over photon energy.", "r²SCAN puts the filled d bands of Ag too high, so any transitions from them begin too low, in a true metal by some tenths of an eV.", "The lowest plasmon is taken as the first energy at which ε₁ rises through zero with an ε₂ under 2, or under 5 if that zero is sharp. The strongest peak of energy loss can lie far higher. Over 8 eV ε₁ often grazes zero, so the plasmon can be many eV wide, and another zero could have counted. Its energy hasn't been tested against measurement."], "values": {"unscreened_plasma_energy_of_free_electrons_eV": 5.03, "least_unscreened_plasma_energy_over_polarisations_eV": 4.23, "polarisation_of_plasmon_and_onset": "along c", "lowest_plasmon_eV": 14.87, "interband_onset_eV": null, "reflectance_percent": {"450 nm": 66, "550 nm": 65, "633 nm": 65, "650 nm": 65}, "permittivity_at_633_nm": {"ε1": -7.9, "ε2": 32}, "interband_ε2": {"0.5 eV": 69, "0.75 eV": 46, "1 eV": 40, "1.25 eV": 41, "1.5 eV": 36, "2 eV": 31, "3 eV": 17, "5 eV": 4.6}, "plasmonic_quality_−ε1/ε2_at_633_nm": 0.24, "colour_CIELAB": {"L*": 85, "a*": 0, "b*": -1, "C*": 1}, "sunlight_absorbed_by_an_opaque_piece_percent": 33, "daylight_through_a_10_nm_film_percent": 14, "width_of_hyperbolic_range_eV": 0.0, "absorption_of_a_small_sphere_in_water_um2_per_um3": {"400 to 700 nm": 10, "700 to 1350 nm": 3.8}, "mean_interband_ε2_from_800_to_2500_nm": 44}, "structure": {"cell": {"a": 7.558, "b": 10.096, "c": 4.202}, "sites": [["Ni", "2a", 0, 0, 0], ["Ag", "2c", 0, 0.5, 0], ["Ag", "4g", 0.3471, 0.1517, 0], ["Al", "4g", 0.0225, 0.2404, 0], ["Al", "4g", 0.2931, 0.877, 0], ["Al", "4g", 0.3528, 0.5725, 0]], "relaxed_in": "r²SCAN", "starting_structure": "a calculated one from the Alexandria database"}, "ground_state": {"method": "r²SCAN", "program": "dft", "energy_above_hull_meV_per_atom": 85, "magnetic_order": "none"}, "notes_on_the_results": {"notes": ["The free electrons' plasma energy is 5.03 eV (4.9 along a, 4.2 along b and 5.9 along c). The plasmon is given for light polarised along c, where the crystal conducts best. With the transitions between bands, the lowest plasmon lies at 14.87 eV, where that polarisation's ε₁ rises through zero and ε₂, with the free electrons' part, is 0.73.", "For light polarised along c, the ε₂ of the transitions between bands is already over 1 at 0.3 eV, the lowest energy that is looked at, so no onset is given. A clear window, in which it stays under 1 just above the plasmon, is looked for only where the plasmon lies under 5 eV.", "At 633 nm, depending on the polarisation, it reflects 65% along a, 69% along b and 63% along c, a contrast of 6 points.", "The absorption of a small sphere of it in water has no strong, clear peak between 0.5 and 5 eV, but rises to 95 μm² per μm³ by 5 eV. The sphere's plasmon needs ε₁ near −3.5 and a small ε₂.", "From 0.86 eV to 1.69 eV, ε₁ is negative for one polarisation and positive for another. But to count as hyperbolic it has to be larger in size than ε₂ in both, and no such range is 0.05 eV wide. Within that stretch it comes nearest at 1.04 eV, where ε is −1.4 + 48i along a, 10 + 49i along b and −20 + 31i along c."]}, "run_times": {"this_property": ["r²SCAN single point with independent-particle optics (20 atoms, 168 k-points, 84-point k-mesh for the optics, 202 bands, k·p interpolation between the k-points): 55 s on 16 vCPUs (Intel Xeon)."]}}